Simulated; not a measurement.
{"formula": "GaPaBr6", "space_group": "C2/m", "property": "refractive index and optical absorption", "method": {"name": "r²SCAN+rVV10 by independent particles, moved to HSE06's gap, without excitons, local fields, phonons or spin–orbit coupling", "program": "dft", "known_error": "In our tests on 54 crystals with direct gaps over 1.2 eV, it missed the refractive index measured below the gap by 3% on average, while Abbe numbers were about a quarter too high, and absorption near the edge was often only half the measured."}, "notes": ["Local fields would lower the index and the absorption most for light polarised perpendicular to its layers. In our tests on four layered semiconductors, that index less the one within the layers was 0.2 to 0.6 too high, so a large birefringence may be half the real one, and a small one many times too small or of the wrong sign. If p, d or f levels of Pa form a band edge, spin–orbit coupling mixes them, which can brighten a weak or forbidden transition, though not one that parity forbids, and can shrink the spread between polarisations. r²SCAN+rVV10 misplaces the f levels of Pa, so the transitions from or to them are unreliable.", "The onsets share the error of HSE06's gap. In our three tests on gaps that end in an empty f level, HSE06 without spin–orbit coupling lay 0 to 1.1 eV above the measured optical gap.", "Coordinates of k are in the reciprocal axes of the conventional cell.", "The remaining notes are on the crystal's structure and ground state.", "Few compounds of Pa have been made, so a missing competing phase is likelier than usual.", "Where empty 5f levels set the gap, that in r²SCAN+rVV10 can be far narrower than a hybrid functional's, and we haven't tested it against measurement.", "With spin–orbit coupling a gap in r²SCAN+rVV10 is usually too narrow, so it needn't be nearer the real one than the gap without."], "caution": "Some of these results are doubtful; see the notes after them.", "values": {"refractive_index_at_long_wavelengths": 2.08, "electronic_permittivity": 4.32, "refractive_index_at_589_nm": 2.22, "refractive_index_at_589_nm_by_polarisation": {"along b": 2.06, "nearly perpendicular to the ab plane": 2.27, "at 6° from a": 2.31}, "birefringence_at_long_wavelengths": 0.162, "birefringence_at_589_nm": 0.246, "abbe_number": null, "onset_of_direct_absorption_at_1_per_μm_eV": 2.78, "onset_above_band_gap_eV": 0.42, "onset_of_direct_absorption_at_10_per_μm_eV": 3.04, "direct_absorption_at_589_nm_per_μm": 0, "efficiency_of_an_ideal_solar_cell_0.5_μm_thick_by_direct_absorption_percent": 6.8}, "structure": {"cell": {"a": 7.246, "b": 11.393, "c": 7.058, "beta": 106.07}, "sites": [["Ga", "2a", 0, 0, 0], ["Pa", "2d", 0, 0.5, 0.5], ["Br", "4i", 0.2445, 0, 0.7153], ["Br", "8j", 0.2124, 0.3348, 0.7423]], "relaxed_in": "r²SCAN+rVV10", "starting_structure": "a calculated one from the Alexandria database"}, "ground_state": {"method": "r²SCAN+rVV10", "program": "dft", "energy_above_hull_meV_per_atom": 53, "magnetic_order": "none"}, "notes_on_the_results": {"notes": ["Every transition is moved up by 0.99 eV, which makes the least direct gap 2.41 eV, as in HSE06. The band gap in HSE06 is 2.36 eV, and without phonons nothing is absorbed between the two.", "The transition across r²SCAN+rVV10's least direct gap, at a point near k = (0, 0.33, 0.5), is forbidden or nearly so: its Kane energy 2|p|²/m is under 0.01 eV. The first transition at that point whose mean Kane energy is 1 eV or more lies 2.40 eV higher.", "Direct absorption that is under 1 per μm, but can still matter in a thick piece, begins at the least direct gap of 2.41 eV.", "Some polarisation reaches 1 per μm at 2.75 eV, and at 3.03 eV all of them do, a spread of 0.29 eV. The first polarisation lies at 43° from a and the last along b, 90° apart.", "Up to 9 eV, the mean ε₂, smoothed by 0.1 eV, has peaks of 2.4 at 3.2 eV, 3.0 at 3.8 eV, 3.6 at 5.1 eV and 7.6 at 6.7 eV.", "The mean index rises by 0.1557 from 656 to 486 nm, for an Abbe number of 7.8, which doesn't count, since the crystal absorbs at or near those wavelengths.", "Sunlight (AM1.5G) offers 8.1 mA/cm² above the band gap of 2.36 eV, of which a film 500 nm thick on a mirror, with no reflection at its front, absorbs 3.7 by direct transitions. With only the radiative loss of a perfect absorber with that gap, a film's efficiency would be 6.8%.", "Spin–orbit coupling, which is left out, narrows the least direct gap by 0.19 eV, and may move the onsets by as much."]}, "run_times": {"this_property": ["HSE06 single point with band energies (8 atoms, 63 k-points, bands at 8 k-points): 2.2 min on 16 vCPUs (AMD EPYC).", "r²SCAN+rVV10 single point with independent-particle optics (8 atoms, 4×4×4 k-mesh, 95 bands, k·p interpolation between the k-points): 67 s on 4 vCPUs (Intel Xeon).", "r²SCAN+rVV10 single point with independent-particle optics (8 atoms, 4×4×4 k-mesh, 1 k-point for the optics, 26 empty bands): 57 s on 4 vCPUs (Intel Xeon).", "Together these used 44 vCPU-minutes."]}}